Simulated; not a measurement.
{"subject": "Diffusion of one Rh adatom at an A step (with a square microfacet) of Re(0001)", "series": ["Adatoms at an A step (with a square microfacet) of Re(0001), in which the adatom changes", "Rh adatoms at an A step (with a square microfacet) of metals' close-packed faces, in which the substrate's metal changes"], "substrate": "The cell has Re₁₀₈ and one adatom, in 8.25 × 19.58 Å at 90°, and is 24.9 Å high. It was cut from the hcp crystal (a = 2.752 Å in r²SCAN+rVV10, and r²SCAN+rVV10's c/a of 1.618), with close-packed rows along x, and its lowest 54 atoms are held. The slab is the vicinal (1 0 -1 8) face, whose straight steps have no kinks and lie only four or five rows apart. The clean slab was relaxed in each semilocal method, also from one random shake, which found nothing lower by over 0.02 eV. No other reconstruction was tried, whatever the real face does.", "method": {"r²SCAN+rVV10": "Plane-wave PAW in the DFT code, with a cutoff of 450 eV (the middle of a smooth one), 4 × 2 k-points shifted off Γ, Gaussian smearing of 0.15 eV extrapolated to zero, and a dipole correction. Sites and saddles were run without spin, unless a test of each found a lower magnetic state. Each site and saddle is converged to 0.03 eV/Å on DFT's own forces, and each saddle's DFT curvature along its path is negative or nearly zero, unless a doubt says otherwise. Forces had an SCF tolerance of 1e-6 eV an atom, which is looser than the default. Each energy had the default, and the program's search for lower electronic states.", "PBEsol": "Converged in the same way at its own lattice constant (-0.0%), with a cutoff of 420 eV. Its points began at r²SCAN+rVV10's, and it had no search of its own for other sites or paths.", "RPBE": "Converged in the same way at its own lattice constant (+1.2%), with a cutoff of 420 eV. Its points began at r²SCAN+rVV10's, and it had no search of its own for other sites or paths.", "search": "The learned potential PET-MAD-S v1.6.0, corrected to this case's 43 r²SCAN+rVV10 points, proposed the structures. From 17 unlike places it found 6 sites and traced 4 paths between sites, and 2 exchanges with one surface atom, of which DFT followed the lowest if it came within about 0.6 eV of the hops. Every energy here is DFT's, but which sites a saddle joins, and the stability of each point in other directions, rest on that corrected potential.", "left_out": "The energies have no zero-point or thermal part, and no spin–orbit coupling. The cell is neutral, and the surface has no defects but those named."}, "known_errors": ["Against 5 measured barriers along steps, r²SCAN+rVV10's median error is 35% (0.27 eV), and against 10 measured Ehrlich–Schwoebel barriers it is 0.15 eV (120% of their mean size), with 0.68 eV the worst. PBEsol's are 39% and 136%, and RPBE's 30% and 98%. Always guessing the median measured value would err by 18% and 0.05 eV (44%), so both miss our marks. It was noticed afterwards that one measured descent probably counts from a trap at the step's brink. Counted so, r²SCAN+rVV10's median error falls to 0.10 eV (85%), which still misses. Real steps have kinks, at which descent can be easier. On flat faces, mostly of metals, r²SCAN+rVV10's barriers have a median error of 26% against 87 measurements, which misses our mark of 20%.", "Against 26 measured adsorption energies of metal atoms, nearly all on metals, r²SCAN+rVV10's median error is 26% (0.53 eV; always guessing the measured median gives 15%), and it binds too strongly in 21. That misses our mark of 10%.", "A harder search from other starts, begun on another potential, was made for 7 random cases of this sort (1 slower one had not ended, and may do worse). It changed none of 27 barriers by over 0.03 eV, and 1 more had a value in only one of the searches. Rearranged structures are only met by chance, and it met one over 0.1 eV below the usual search's lowest in none of those cases.", "In 4 random cases at steps, one more layer with a finer k-mesh and more vacuum changed barriers by a mean of 0.02 eV (4% of their mean size) and at most 0.05 eV, and adsorption energies by a mean of 0.01 eV (1% or less of their mean size) and at most 0.01 eV. It changed one case's Ehrlich–Schwoebel barriers by more, from +0.09 to -0.06 eV by a hop, and from -0.07 to -0.16 by exchange. Wider terraces weren't tried. "], "meanings": "An adsorption energy is from the clean slab and the free atom, and is negative where the atom binds. The terrace's hop runs along the step, between the first and second rows behind the edge's own. A barrier for descending counts from the lowest site at the brink, or from the terrace's if the brink has none. An Ehrlich–Schwoebel barrier is the descent's saddle less that of the terrace's hop. In an exchange the adatom takes the place of an atom of the edge, and pushes it out to the step's foot. Exchange on the terrace and along the foot isn't covered, though on some (100) faces it is the terrace's easier move.", "energies_eV": {"barrier for hopping on the terrace": {"r²SCAN+rVV10": 0.553, "PBEsol": 0.573, "RPBE": 0.509}, "barrier for hopping along the step's foot": {"r²SCAN+rVV10": 1.148, "PBEsol": 1.163, "RPBE": 1.063}, "barrier for descending by a hop": {"r²SCAN+rVV10": 0.887, "PBEsol": 0.906, "RPBE": 0.761}, "barrier for descending by exchange": {"r²SCAN+rVV10": 0.782, "PBEsol": 0.778, "RPBE": 0.866}, "energy at the step's foot, from the terrace": {"r²SCAN+rVV10": -1.24}, "adsorption energy at the step's foot": {"r²SCAN+rVV10": -6.755, "PBEsol": -7.574, "RPBE": -6.043}}, "agreement_between_methods": ["The barrier for hopping along the step's foot spans 0.100 eV among these 3 methods, or 9% of their mean size.", "The adsorption energy at the step's foot spans 1.531 eV among these 3 methods, or 23% of their mean size.", "Of descent by a hop and descent by exchange, descent by a hop is lower in RPBE, while descent by exchange is lower in r²SCAN+rVV10 and PBEsol.", "They agree on the sign of each energy that more than one of them gives."], "rates_per_second": {"about": "At 25, 100, 250 and 400 °C, for crossing one copy of that saddle from the site that its barrier counts from, by transition-state theory with no tunnelling or recrossing. Every method takes r²SCAN+rVV10's prefactors, which treat the adatom alone, on a held slab, as a quantum harmonic oscillator. The prefactors haven't been checked against measurements, and an error of 0.1 eV in a barrier changes a rate 49-fold at 25 °C and 5.6-fold at 400 °C.", "hopping on the terrace": {"prefactor": "3.3e12, 3.3e12, 3.3e12, 3.3e12 (from vibrations of 3.1, 3.3 and 6.6 THz at the site, and 3.3 and 6.3 THz across the saddle)", "r²SCAN+rVV10": "1.5e3, 1.1e5, 1.5e7, 2.4e8", "PBEsol": "6.8e2, 6.0e4, 9.9e6, 1.7e8", "RPBE": "8.2e3, 4.4e5, 4.1e7, 5.1e8", "fastest_over_slowest": "12, 7.3, 4.1, 3"}, "hopping along the step's foot": {"prefactor": "4.6e12, 4.6e12, 4.6e12, 4.6e12 (from vibrations of 3.6, 3.7 and 5.9 THz at the site, and 2.9 and 5.9 THz across the saddle)", "r²SCAN+rVV10": "1.8e-7, 1.4e-3, 4.0e1, 1.2e4", "PBEsol": "1.0e-7, 9.0e-4, 2.9e1, 9.0e3", "RPBE": "5.0e-6, 2.0e-2, 2.6e2, 5.0e4", "fastest_over_slowest": "49, 22, 9.2, 5.6"}, "descending by a hop": {"prefactor": "3.6e12, 3.6e12, 3.6e12, 3.6e12 (from vibrations of 3.0, 3.9 and 6.7 THz at the site, and 3.4 and 6.5 THz across the saddle)", "r²SCAN+rVV10": "3.7e-3, 3.8e0, 1.0e4, 8.2e5", "PBEsol": "1.8e-3, 2.1e0, 6.7e3, 5.9e5", "RPBE": "5.0e-1, 1.9e2, 1.7e5, 7.2e6", "fastest_over_slowest": "2.8e2, 91, 25, 12"}, "descending by exchange": {"prefactor": "3.3e12, 3.3e12, 3.3e12, 3.3e12 (assumed to be that for hopping on the terrace, so these rates may be tenfold off or more)", "r²SCAN+rVV10": "2.0e-1, 9.0e1, 9.6e4, 4.6e6", "PBEsol": "2.3e-1, 1.0e2, 1.0e5, 4.9e6", "RPBE": "7.6e-3, 6.6e0, 1.5e4, 1.1e6", "fastest_over_slowest": "31, 15, 7, 4.6"}}, "sites_and_saddles_in_r²SCAN+rVV10": {"terrace site": {"nearest_neighbours_A": "2 Re at 2.46, 1 Re at 2.47", "distance_beyond_the_edge's_row_A": -3.11, "height_over_the_edge's_row_A": 1.98, "most_displaced_atom_of_the_slab": "Re, by 0.12 Å", "adatom's_Bader_charge_e": -0.42, "adatom's_Hirshfeld_moment_muB": 0.0, "change_in_the_work_function_eV": -0.23, "atoms_around_the_adatom_A": "Rh 0.00 0.00 0.00; Re -1.43 1.21 -1.60; Re 1.44 1.21 -1.60; Re 0.00 -1.22 -2.15; Re -2.76 -1.13 -2.20; Re 2.76 -1.13 -2.20; Re 0.00 3.50 -1.25; Re 0.00 0.85 -3.82"}, "saddle on the terrace": {"energy_over_the_terrace_site_eV": 0.553, "nearest_neighbours_A": "1 Re at 2.41, 1 Re at 2.44, 1 Re at 2.72", "distance_beyond_the_edge's_row_A": -3.65, "height_over_the_edge's_row_A": 2.04, "most_displaced_atom_of_the_slab": "Re, by 0.16 Å", "adatom's_Bader_charge_e": -0.41, "adatom's_Hirshfeld_moment_muB": 0.0, "change_in_the_work_function_eV": -0.22, "adatom's_rough_share_of_the_motion_along_the_path": 0.86, "atoms_around_the_adatom_A": "Rh 0.00 0.00 0.00; Re 0.42 1.82 -1.53; Re -1.05 -0.70 -2.08; Re 1.73 -0.61 -2.01; Re -2.38 1.69 -1.61; Re 3.13 1.71 -1.65; Re 0.35 -2.93 -2.71; Re -1.01 1.39 -3.77"}, "site at the brink": {"energy_over_the_terrace_site_eV": -0.19, "nearest_neighbours_A": "2 Re at 2.42, 1 Re at 2.53", "distance_beyond_the_edge's_row_A": -0.52, "height_over_the_edge's_row_A": 1.83, "most_displaced_atom_of_the_slab": "Re, by 0.21 Å", "adatom's_Bader_charge_e": -0.46, "adatom's_Hirshfeld_moment_muB": 0.0, "change_in_the_work_function_eV": -0.15, "atoms_around_the_adatom_A": "Rh 0.00 0.00 0.00; Re -1.57 0.89 -1.61; Re 1.57 0.89 -1.61; Re 0.00 -1.44 -2.08; Re 2.76 -1.38 -2.13; Re -2.77 -1.38 -2.13; Re 0.00 0.62 -3.75"}, "saddle of the descent by a hop": {"energy_over_the_terrace_site_eV": 0.697, "nearest_neighbours_A": "2 Re at 2.38", "distance_beyond_the_edge's_row_A": 0.88, "height_over_the_edge's_row_A": 1.68, "most_displaced_atom_of_the_slab": "Re, by 0.17 Å", "adatom's_Bader_charge_e": -0.37, "adatom's_Hirshfeld_moment_muB": 0.0, "change_in_the_work_function_eV": -0.13, "adatom's_rough_share_of_the_motion_along_the_path": 0.94, "atoms_around_the_adatom_A": "Rh 0.00 0.00 0.00; Re 1.48 -0.58 -1.77; Re -1.48 -0.58 -1.77; Re 0.00 -2.77 -2.27; Re 1.40 1.57 -3.39; Re -1.40 1.57 -3.39; Re 0.00 -0.77 -3.97"}, "saddle of the descent by exchange": {"energy_over_the_terrace_site_eV": 0.593, "nearest_neighbours_A": "1 Re at 2.43, 1 Re at 2.49, 1 Re at 2.64, 1 Re at 2.73", "distance_beyond_the_edge's_row_A": -0.45, "height_over_the_edge's_row_A": 1.04, "most_displaced_atom_of_the_slab": "Re, by 1.53 Å, with its neighbours 1 Re at 2.39, 1 Re at 2.42, 1 Rh at 2.43, 1 Re at 2.58, 1 Re at 2.63 Å", "adatom's_Bader_charge_e": -0.49, "adatom's_Hirshfeld_moment_muB": 0.0, "change_in_the_work_function_eV": 0.04, "adatom's_rough_share_of_the_motion_along_the_path": 0.49, "atoms_around_the_adatom_A": "Rh 0.00 0.00 0.00; Re -1.32 1.84 -0.87; Re 1.11 -1.73 -1.40; Re 2.37 0.72 -0.92; Re -1.69 -1.68 -1.34; Re 0.99 0.36 -2.96; Re -3.25 0.40 -0.78; Re -1.75 0.38 -3.01; Re -0.19 2.87 -2.71; Re -0.35 -1.93 -3.60"}, "site at the step's foot": {"energy_over_the_terrace_site_eV": -1.24, "nearest_neighbours_A": "2 Re at 2.56, 2 Re at 2.61, 1 Re at 2.79", "distance_beyond_the_edge's_row_A": 2.24, "height_over_the_edge's_row_A": 0.07, "most_displaced_atom_of_the_slab": "Re, by 0.07 Å", "adatom's_Bader_charge_e": -0.41, "adatom's_Hirshfeld_moment_muB": 0.0, "change_in_the_work_function_eV": -0.07, "atoms_around_the_adatom_A": "Rh 0.00 0.00 0.00; Re -1.43 -0.13 -2.12; Re 1.43 -0.13 -2.12; Re -1.38 -2.15 -0.54; Re 1.38 -2.15 -0.54; Re 0.00 2.21 -1.71; Re 0.00 -2.45 -2.72; Re -2.75 2.21 -1.76; Re 2.75 2.21 -1.76"}, "saddle along the step's foot": {"energy_over_the_terrace_site_eV": -0.092, "nearest_neighbours_A": "1 Re at 2.42, 1 Re at 2.45, 2 Re at 2.89", "distance_beyond_the_edge's_row_A": 2.53, "height_over_the_edge's_row_A": 0.04, "most_displaced_atom_of_the_slab": "Re, by 0.23 Å", "adatom's_Bader_charge_e": -0.32, "adatom's_Hirshfeld_moment_muB": 0.0, "change_in_the_work_function_eV": -0.03, "adatom's_rough_share_of_the_motion_along_the_path": 0.95, "atoms_around_the_adatom_A": "Rh 0.00 0.00 0.00; Re 0.00 -0.36 -2.39; Re 0.00 -2.38 -0.61; Re 1.36 1.91 -1.69; Re -1.36 1.91 -1.69; Re -2.76 -0.38 -2.11; Re 2.76 -0.38 -2.11; Re -2.74 -2.45 -0.58; Re 2.74 -2.44 -0.58; Re -1.39 -2.73 -2.78; Re 1.39 -2.73 -2.78"}}, "clean_surface": {"work_function_eV": {"r²SCAN+rVV10": 4.76, "PBEsol": 4.76, "RPBE": 4.5}}, "free_atom": {"moment_muB": {"r²SCAN+rVV10": 3.0, "PBEsol": 3.0, "RPBE": 3.0}}, "run_times": ["r²SCAN+rVV10 relaxation of a bulk metal in the DFT code (2 atoms): 15 s on 8 vCPUs (AMD EPYC).", "r²SCAN+rVV10 relaxation of a clean slab (108 atoms): 1,430 s on 16 vCPUs (Intel Xeon).", "search for sites and paths on the learned potential PET-MAD-S v1.6.0 (109 atoms): 509 s on 8 vCPUs (AMD EPYC).", "r²SCAN+rVV10 single points that steer the search in the DFT code, 6 runs (109 atoms): 15 to 28 s each on one H100.", "search for sites and paths on the learned potential PET-MAD-S v1.6.0, corrected to the DFT points so far, 4 runs (109 atoms): 279 to 590 s each on 8 vCPUs (AMD EPYC, Intel Xeon).", "r²SCAN+rVV10 points that settle a minimum, and its search for lower states, in the DFT code, 4 runs (109 atoms): 65 to 76 s each on one H100.", "r²SCAN+rVV10 points that settle a saddle, and its search for lower states, in the DFT code, 4 runs (109 atoms): 68 to 107 s each on one H100.", "r²SCAN+rVV10 single point of a clean slab, with the search for lower states, in the DFT code (108 atoms): 2,062 s on 16 vCPUs (Intel Xeon).", "r²SCAN+rVV10 states of a free atom in the DFT code (1 atoms): 35 s on 8 vCPUs (AMD EPYC).", "r²SCAN+rVV10 single points for the adatom's vibrations in the DFT code, 6 runs (109 atoms): 33 to 37 s each on one H100.", "PBEsol relaxation of a bulk metal in the DFT code (2 atoms): 9 s on 8 vCPUs (AMD EPYC).", "PBEsol relaxation of a clean slab, 2 runs (108 atoms): 100 to 880 s each on 16 vCPUs (Intel Xeon 6975P-C).", "PBEsol single point of a clean slab, with the search for lower states, in the DFT code (108 atoms): 758 s on 16 vCPUs (Intel Xeon).", "PBEsol states of a free atom in the DFT code (1 atoms): 15 s on 8 vCPUs (AMD EPYC).", "PBEsol points that settle a minimum, and its search for lower states, in the DFT code, 3 runs (109 atoms): 38 to 50 s each on one H100.", "PBEsol points that settle a saddle, and its search for lower states, in the DFT code, 4 runs (109 atoms): 43 to 56 s each on one H100.", "RPBE relaxation of a bulk metal in the DFT code (2 atoms): 8 s on 8 vCPUs (AMD EPYC).", "RPBE relaxation of a clean slab, 2 runs (108 atoms): 94 to 1,008 s each on 16 vCPUs (Intel Xeon, Intel Xeon 6975P-C).", "RPBE single point of a clean slab, with the search for lower states, in the DFT code (108 atoms): 627 s on 16 vCPUs (Intel Xeon).", "RPBE states of a free atom in the DFT code (1 atoms): 13 s on 8 vCPUs (AMD EPYC).", "RPBE points that settle a minimum, and its search for lower states, in the DFT code, 3 runs (109 atoms): 47 to 52 s each on one H100.", "RPBE points that settle a saddle, and its search for lower states, in the DFT code, 4 runs (109 atoms): 47 to 85 s each on one H100."]}